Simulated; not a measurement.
{"formula": "LaRhSn3", "space_group": "P2/m", "property": "electric field gradients and quadrupole couplings", "method": {"name": "r²SCAN", "program": "dft", "known_error": "In our tests on 74 crystals, 83 quadrupole couplings of various elements lay typically 10% from the measured ones, and within 25% four times in five, though small ones can be far off."}, "notes": ["The gradients are for atoms at rest. Vzz is the tensor's principal value of largest size. A coupling is the size of eQVzz/h, for the isotope's tabulated quadrupole moment Q (Stone, IAEA, INDC(NDS)-0833, 2021). A site's number counts its element's sites in the structure's order.", "Spin–orbit coupling is left out, which can move the gradients at and beside Sn. In our tests it moved some heavy elements' by next to nothing, and Bi's in Bi₂Se₃ by over half."], "caution": "Some of these results are doubtful; see the notes after them.", "values": {"sites": {"La": {"Vzz_1e21_V_per_m2": 4.44, "asymmetry": 0.63, "Vzz_axis": "at 69° to its shortest bond (to Sn)", "isotope": "139La", "quadrupole_coupling_size_MHz": 22.1, "highest_NQR_line_MHz": 4.54}, "Rh": {"Vzz_1e21_V_per_m2": -3.03, "asymmetry": 0.13}, "Sn1": {"Vzz_1e21_V_per_m2": 20.1, "asymmetry": 0.12}, "Sn2": {"Vzz_1e21_V_per_m2": 18.5, "asymmetry": 0.01}, "Sn3": {"Vzz_1e21_V_per_m2": 11.3, "asymmetry": 0.16}}}, "structure": {"cell": {"a": 4.585, "b": 4.542, "c": 12.545, "beta": 100.51}, "sites": [["La", "2m", 0.1675, 0, 0.3337], ["Rh", "2n", 0.39, 0.5, 0.7772], ["Sn", "2m", 0.4415, 0, 0.8846], ["Sn", "2n", 0.0573, 0.5, 0.1164], ["Sn", "2n", 0.2846, 0.5, 0.5695]], "relaxed_in": "r²SCAN", "starting_structure": "a calculated one from the Alexandria database"}, "ground_state": {"method": "r²SCAN", "program": "dft", "energy_above_hull_meV_per_atom": 26, "magnetic_order": "none"}, "notes_on_the_results": {"notes": ["At Rh, Sn1, Sn2 and Sn3, a coarser mesh of k-points may change the gradient by up to a quarter, or by 0.04 × 10²¹ V/m² where it is small.", "The remaining notes are on the crystal's structure and ground state.", "The crystal's structure is within 0.1 Å of space group Cmmm.", "Another structure of this formula, one built by analogy with a form of LaRhGe₃, in space group I4mm, lies 20 meV per atom below the crystal."]}, "run_times": {"this_property": ["r²SCAN single point with electric field gradients, 2 runs (10 atoms): 30 s (792 k-points) and 79 s (1,540 k-points) on 16 vCPUs (Intel Xeon)."]}}